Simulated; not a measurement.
{"step": "WO2(C2H5)Cl* → WO2(C2H4)Cl* + H*", "face": "W(110)", "about": "Part of a network of reactions for the thermal atomic layer deposition of W on itself. The slab was cut from the crystal at rev-vdW-DF2's lattice (a = 3.172 Å), and is 6.7 Å thick, with its lowest 50% of atoms held. In rev-vdW-DF2's tests of this slab with Cl, CO and an adatom, a finer k-mesh than the energies' moved an energy of adsorption by up to 0.04 eV (2.1%), a wider cell (where the site was the same) by 0.010 eV (0.5%), and more held layers by 0.02 eV (0.8%), where the percentages are of those energies' mean size.", "method": "Plane-wave PAW DFT in our DFT code. rev-vdW-DF2 made the structures and vibrations, from starts that learned potentials proposed, and r²SCAN+rVV10, optB88-vdW and RPBE are single points on those structures. optB88-vdW is close kin to rev-vdW-DF2, so their agreement shows little, and RPBE has no dispersion, so it binds large fragments too weakly. A star marks what is adsorbed. Each fragment is alone in its cell on a clean face, where a film that grows is crowded and rough. Energies are electronic, with no zero-point energy unless they say so. The slab is W64, with its lowest 32 atoms held, in a cell of 1.14 nm² by 25 Å, with a dipole correction. Its k-mesh is 3×3 for structures and 3×3 for energies, which are extrapolated from a Gaussian smearing of 0.2 eV. Each energy had a search for lower electronic states. rev-vdW-DF2's also tested for a magnet, and the other methods have spin only where it found one. Wavenumbers are with the slab held still, so by the reduced mass the stretch of a bond to one of its atoms is too low, by up to about half where that atom is much the lighter. Reactants and products are each at their lowest found, and apart, from runs that aren't among those timed here. Atoms count as bonded within 1.22 times the sum of their covalent radii plus 0.1 Å, and hollows of different stacking aren't told apart.", "search": "The learned potential PET-MAD began 18 scans and 40 guesses with the bonds half made, and refined the lowest, which it also tried at 24 other places. Another learned potential climbed from 32 copies of the lowest tops. DFT tried 3 of the lowest paths, and a lower one may exist. Moves between sites and conformers are taken to be faster than the step. One calculator jumped between all these structures, which is the likely cause of any warning on its trajectory's energy.", "known_errors": ["Against 15 barriers of small molecules on Ru, Rh, Ir and NiAl, derived from measurements (three are those of functionals that match molecular beams, one of them RPBE), the mean absolute error was 0.41 eV (46% of the mean size) in rev-vdW-DF2, 0.50 (55%) in r²SCAN+rVV10, 0.35 (39%) in optB88-vdW and 0.16 (18%) in RPBE. On average rev-vdW-DF2 put the 7 from the gas 0.56 eV (77%) too low, the 5 splittings on the surface 0.29 eV (31%) too low and the 3 recombinations 0.28 eV (22%) too high. In rev-vdW-DF2, 29 differences between them of over 0.2 eV (0.87 on average) were 58% off, and 86% had the right sign. So rev-vdW-DF2 missed our pass mark (0.2 eV and 25%, with differences under 50% off and 85% right in sign). RPBE met it. Trends between faces are barely tested. No measured case had a halogen, a precursor or a large ligand, or was on Mo or a silicide.", "In all 26 whole reactions that were checked against tabulated enthalpies (of metal halides, carbonyls and RuO₄), all four methods put the way from the gaseous precursor to the film too far uphill, by a mean 1.6 to 1.9 eV a molecule (47% to 57% of the mean size). Their spread doesn't show this error, and how it's shared among the steps is unknown.", "A random 162 steps were searched again on PET-MAD alone, about three times as hard and from another seed. In rev-vdW-DF2 its top was over 0.1 eV lower (about 14% of a typical barrier) in 24, and that much higher in 11. Only 10 of the lower ones were converged saddles that lead to the products, and those were at most 0.5 eV lower.", "As a test of the program alone, VASP made r²SCAN+rVV10 single points on the same structures for 1099 steps of smaller fragments without spin. Its barriers differed from our DFT code's by a mean 0.004 eV (0.6% of their mean size), and by at most 0.03."], "outcome": "The top is a saddle that was converged on DFT's forces, with a negative curvature along its mode. DFT relaxations from its two sides gave the structures before and after it. Those could stop at 0.05 eV/Å, so either may be a shelf and no true minimum.", "top_above_the_reactants_eV": {"rev-vdW-DF2": 0.95, "r²SCAN+rVV10": 0.85, "optB88-vdW": 1.07, "RPBE": 1.56, "range": "0.71 eV, 64% of their mean size (0.22 eV without RPBE)"}, "reaction_energy_eV": {"rev-vdW-DF2": -0.84, "r²SCAN+rVV10": -1.17, "optB88-vdW": -0.57, "RPBE": -0.19, "range": "0.98 eV, 142% of their mean size (0.60 eV without RPBE)", "signs": "agree"}, "rates": {"about": "By transition-state theory, at kT/h over the highest in free energy of the top and the two sides, with no tunnelling, diffusion or count of equivalent paths. Where two fragments meet, a constant is per site, and is to be multiplied by both coverages. The adsorbate's atoms vibrate harmonically on a rigid slab, with imaginary modes and those under 50 cm⁻¹ raised to that, which understates the entropy of what is loosely bound.", "°C": [200, 300, 400], "forward": {"rev-vdW-DF2_zero_point_change_to_the_top_eV": -0.2, "rev-vdW-DF2_prefactor_over_the_top_at_300_°C_per_s": "1.1e+12", "log10_rate_constant_per_s": {"rev-vdW-DF2": [4.0, 5.5, 6.5], "r²SCAN+rVV10": [5.0, 6.3, 7.2], "optB88-vdW": [2.8, 4.4, 5.6], "RPBE": [-2.5, 0.1, 1.9], "range": [7.5, 6.2, 5.3], "range_without_RPBE": [2.2, 1.9, 1.6]}}, "backward": {"rev-vdW-DF2_zero_point_change_to_the_top_eV": 0.0, "rev-vdW-DF2_prefactor_over_the_top_at_300_°C_per_s": "6.6e+13", "log10_rate_constant_per_s": {"rev-vdW-DF2": [-5.4, -1.9, 0.5], "r²SCAN+rVV10": [-7.8, -4.0, -1.2], "optB88-vdW": [-3.8, -0.6, 1.6], "RPBE": [-5.0, -1.6, 0.8], "range": [4.0, 3.4, 2.8], "range_without_RPBE": [4.0, 3.4, 2.8]}}}, "in_rev-vdW-DF2": {"apart": {"WO2(C2H5)Cl*": "W to 4 W; Cl to 1 W; O to 1 W (×2)", "WO2(C2H4)Cl*": "W to 4 W; C to 1 W; C to 3 W; H to 1 W (×2); O to 2 W; O to 3 W", "H*": "H to 3 W"}, "along_the_path": {"before": {"eV_against_the_top_on_the_structures_mesh": -0.68, "parting_C5–H7_Å": 1.13, "bonded": "W to 3 W; Cl to 1 W; O to 3 W; O to 2 W"}, "top": {"eV_against_the_top_on_the_structures_mesh": 0.0, "parting_C5–H7_Å": 1.58, "bonded": "W to 3 W; C to 1 W; H to 1 W; Cl to 1 W; O to 3 W; O to 2 W"}, "after": {"eV_against_the_top_on_the_structures_mesh": -0.95, "parting_C5–H7_Å": 2.89, "bonded": "W to 4 W; C to 2 W; H to 3 W; Cl to 1 W; O to 3 W; O to 2 W"}}, "at_the_top": {"bonds_to_the_slab_Å": {"W1–W(s)": [2.4, 2.74, 3.06], "C5–W(s)": [2.45], "H7–W(s)": [1.84], "Cl9–W(s)": [2.66], "O10–W(s)": [2.05, 2.13, 2.23], "O11–W(s)": [2.13, 2.22]}, "own_bonds_Å": {"W1–C2": 2.15, "C2–C5": 1.52, "W1–Cl9": 2.46, "W1–O10": 2.23, "W1–O11": 1.95}, "bader_charge_e": -2.23, "bader_charges_e": {"W1": 1.3, "C2": -0.35, "C5": -0.21, "Cl9": -0.58, "O10": -1.16, "O11": -1.09}, "work_function_eV": {"clean": 5.02, "with_it": 4.68}, "d_band_centre_of_the_bonded_atoms_when_clean_eV": 0.0, "largest_move_of_a_slab_atom_Å": 0.18, "wavenumbers_cm-1": "1097i 69 77 88 118 135 164 178 225 238 268 304 311 365 407 440 494 503 536 585 688 917 968 1024 1119 1183 1341 1389 1668 2809 2917 2937 2974", "structure_Å": "W1 0.00 0.00 2.03; C2 1.58 -0.98 3.11; H3 1.55 -0.47 4.11; H4 1.27 -2.02 3.29; C5 3.01 -0.93 2.59; H6 3.42 0.09 2.59; H7 3.12 -2.09 1.52; H8 3.71 -1.55 3.18; Cl9 -1.78 -1.55 2.70; O10 -1.88 0.99 1.35; O11 0.96 1.68 1.78; W(s) -2.28 -0.86 0.18; W(s) 0.49 -0.96 -0.11; W(s) -0.42 1.85 0.05; W(s) 3.21 -0.86 0.15; W(s) -3.24 1.80 0.05; W(s) 2.28 1.74 0.10"}}, "run_times": ["a search for a fragment's poses with the learned potential PET-MAD (75 atoms): 658 s on 16 vCPUs (AMD EPYC).", "a search for a step's saddles with the learned potential PET-MAD (75 atoms): 1,565 s on 16 vCPUs (Intel Xeon).", "rev-vdW-DF2 search for a saddle and its ends in our DFT code, with the learned potential PET-MAD choosing the steps, 2 runs (75 atoms): 1,238 to 1,446 s each on 16 vCPUs (AMD EPYC, Intel Xeon).", "rev-vdW-DF2 relaxation of a slab in our DFT code (64 atoms): 78 s on 16 vCPUs (Intel Xeon).", "rev-vdW-DF2 single point on a slab in our DFT code, with a search for lower electronic states, 3 runs (64 to 75 atoms): 122 to 454 s each on 16 vCPUs (AMD EPYC, Intel Xeon).", "r²SCAN+rVV10 single point on a slab in our DFT code, with a search for lower electronic states, 2 runs (64 to 75 atoms): 151 to 383 s each on 16 vCPUs (AMD EPYC, Intel Xeon).", "optB88-vdW single point on a slab in our DFT code, with a search for lower electronic states, 2 runs (64 to 75 atoms): 45 to 99 s each on 16 vCPUs (AMD EPYC).", "RPBE single point on a slab in our DFT code, with a search for lower electronic states, 2 runs (64 to 75 atoms): 29 to 46 s each on 16 vCPUs (AMD EPYC).", "searches for saddles and their ends with a learned potential, and not DFT (75 atoms): 21 s on one shared H100.", "rev-vdW-DF2 force constants of an adsorbate by finite differences in our DFT code, 2 runs (75 atoms): 2,046 to 2,692 s each on 16 vCPUs (Intel Xeon)."]}